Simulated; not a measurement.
{"formula": "WO2(SeO3)", "space_group": "Cc", "property": "elastic stiffness", "method": {"name": "r²SCAN, from the stresses under strains of about 1% with the atoms relaxed, at 0 K", "program": "dft", "known_error": "In our tests of r²SCAN on semiconductors and insulators without moments, the bulk modulus was typically 6% from the measured one (167 crystals), and the shear modulus 4%, mostly too high (57)."}, "notes": ["The constants are the independent ones, in Voigt's notation, with x along a and y in the plane of a and b.", "The first three moduli are a polycrystal's, as Hill's means of Reuss's and Voigt's bounds, and they give the sound speeds and the Debye temperature. The hydrostatic bulk modulus is a single crystal's, in the limit of zero pressure. The minimum conductivity is Cahill's estimate of what vibrations alone would carry in the same solid fully disordered, at high temperature, and isn't the crystal's.", "An elastically stable crystal can still have unstable vibrations.", "The values leave out spin–orbit coupling.", "The remaining notes are on the crystal's structure and ground state.", "The gap in r²SCAN is typically 20 to 30% too narrow, by our tests."], "caution": "Some of these results are doubtful; see the notes after them.", "structure": {"cell": {"a": 8.623, "b": 6.612, "c": 7.29, "beta": 110}, "sites": [["W", "4a", 0, 0.0064, 0], ["Se", "4a", 0.0294, 0.4428, 0.2886], ["O", "4a", 0.0097, 0.2861, 0.087], ["O", "4a", 0.2076, 0.0254, 0.577], ["O", "4a", 0.229, 0.4341, 0.4119], ["O", "4a", 0.4479, 0.2241, 0.9196], ["O", "4a", 0.4664, 0.4268, 0.2411]], "relaxed_in": "r²SCAN", "starting_structure": "a calculated one from the Alexandria database"}, "values": {"bulk_modulus_GPa": 49.8, "shear_modulus_GPa": 32.7, "young_modulus_GPa": 80.4, "poisson_ratio": 0.23, "elastically_stable": true, "elastic_constants_GPa": {"C11": 66.6, "C12": 19.4, "C13": 49.5, "C22": 68.7, "C23": 14.0, "C33": 212, "C44": 43.6, "C55": 48.3, "C66": 20.8, "C15": 10.9, "C25": -9.4, "C35": -34.6, "C46": -12.6}, "density_g_per_cm3": 5.83, "hydrostatic_bulk_modulus_GPa": 42.7, "bulk_modulus_bounds_GPa": [42.7, 57.0], "shear_modulus_bounds_GPa": [25.2, 40.2], "universal_anisotropy_index": 3.3, "bulk_over_shear_modulus": 1.53, "young_moduli_along_x_y_z_GPa": [41.0, 58.6, 133], "linear_compressibilities_along_x_y_z_per_TPa": [10.1, 11.5, 1.8], "longitudinal_sound_speed_km_per_s": 4.0, "transverse_sound_speed_km_per_s": 2.37, "mean_sound_speed_km_per_s": 2.62, "debye_temperature_K": 324, "minimum_lattice_thermal_conductivity_W_per_m_K": 0.84}, "ground_state": {"method": "r²SCAN", "program": "dft", "energy_above_hull_meV_per_atom": 45, "magnetic_order": "none"}, "notes_on_the_results": {"notes": ["The crystal is so anisotropic that its polycrystal's shear modulus, and what follows from that, is only a rough guide."]}, "run_times": {"this_property": ["r²SCAN relaxation in a fixed cell for the elastic constants, 9 runs (14 atoms, 128 k-points): from 17 s (5 steps) to 55 s (8 steps) on 16 vCPUs (AMD EPYC), summing to 5.3 min."]}}